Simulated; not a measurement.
{"material": "amorphous Si₅₂B₂₅Zr₂₃ oxide", "nominal_atomic_percent": {"B": 8.7, "O": 65.22, "Si": 18.09, "Zr": 8.0}, "how_its_cells_were_made": "The learned potential PET-MAD-S 1.6 cooled 6 melts of about 100 atoms (starting temperature 4300 to 4500 K) at 120 K/ps, with its pressure corrected to DFT's, to 45% of their starting temperature, and then to 300 K in a few ps. VASP, in r²SCAN+rVV10 without spin, then relaxed each glass's atoms and volume at 0 K. Springs kept the hot anions from pairing. So fast a quench leaves more disorder than a real glass has, and the composition may really crystallise or unmix.", "cell": "Number 5 of 6. One cell's values scatter about the glass's.", "atoms_in_the_cell": {"B": 10, "O": 67, "Si": 18, "Zr": 8}, "structure": {"method": "A learned potential's quench, last relaxed in r²SCAN+rVV10 by our DFT code.", "cubic_cell_side_angstrom": 11.159, "positions_angstrom": {"B": [[1.04, 10.8, 1.83], [11.04, 8.68, 0.71], [2.07, 7.51, 6.6], [4.29, 4.07, 5.53], [9.08, 10.59, 5.23], [7.26, 10.16, 3.72], [8.62, 9.73, 0.88], [8.98, 1.31, 9.62], [9.83, 6.78, 4.19], [8.11, 5.3, 9.69]], "O": [[8.17, 2.56, 1.74], [6.96, 6.07, 1.83], [9.66, 4.97, 1.54], [0.58, 1.8, 6.57], [4.54, 4.91, 2.06], [4.31, 8.63, 4.15], [4.36, 5.89, 8.51], [0.02, 3.7, 8.19], [8.99, 9.69, 8.93], [1.89, 10.6, 2.88], [5.26, 3.91, 6.45], [3.33, 5.0, 5.7], [5.35, 5.88, 11.0], [3.88, 0.62, 4.41], [9.96, 5.96, 7.84], [7.25, 2.65, 5.2], [8.54, 4.32, 3.77], [9.58, 7.09, 5.51], [5.44, 6.97, 5.94], [1.82, 0.67, 9.59], [5.37, 9.57, 6.34], [3.89, 1.74, 1.76], [4.57, 10.25, 2.04], [3.19, 8.27, 6.55], [8.58, 10.07, 4.07], [4.02, 11.14, 10.9], [2.15, 9.42, 9.7], [10.29, 0.04, 5.22], [1.74, 1.94, 3.62], [8.55, 11.05, 1.13], [9.18, 4.43, 9.78], [0.13, 10.53, 7.59], [0.39, 5.65, 9.99], [1.45, 3.51, 1.57], [7.67, 8.9, 0.29], [1.67, 10.96, 5.43], [6.57, 0.14, 3.98], [0.75, 9.82, 0.94], [6.7, 10.3, 8.42], [10.9, 6.0, 3.83], [4.33, 3.24, 4.41], [4.86, 7.6, 1.83], [8.33, 10.44, 6.37], [9.04, 7.24, 3.21], [1.39, 7.37, 7.76], [6.7, 9.09, 3.05], [4.01, 10.67, 8.38], [7.92, 5.16, 6.19], [5.62, 0.94, 6.9], [8.64, 1.1, 8.28], [7.05, 5.06, 8.92], [8.25, 6.55, 10.35], [1.63, 6.87, 5.45], [6.18, 0.94, 1.01], [7.74, 7.31, 7.58], [10.96, 8.59, 10.41], [0.51, 0.89, 1.56], [2.06, 5.08, 3.44], [10.5, 2.91, 2.87], [0.87, 4.28, 5.73], [0.27, 7.32, 1.24], [3.11, 7.03, 10.54], [7.96, 1.71, 10.44], [10.19, 0.95, 10.08], [9.7, 8.95, 1.29], [9.68, 3.29, 6.0], [5.53, 7.99, 9.49]], "Si": [[8.33, 3.8, 5.3], [9.12, 3.67, 2.43], [4.55, 6.72, 9.88], [2.35, 0.42, 4.11], [0.36, 0.24, 6.26], [3.05, 10.78, 9.66], [11.16, 3.28, 6.63], [1.87, 5.34, 5.06], [4.58, 8.31, 5.72], [4.65, 0.43, 1.15], [7.72, 1.28, 0.82], [8.85, 6.43, 6.78], [0.71, 2.26, 2.36], [5.09, 8.91, 2.77], [5.4, 6.13, 1.43], [8.25, 10.74, 7.94], [5.35, 10.65, 7.52], [10.52, 4.93, 9.0]], "Zr": [[3.38, 3.46, 2.6], [5.9, 5.6, 7.33], [0.24, 10.6, 9.57], [0.48, 5.55, 2.07], [8.59, 6.99, 1.34], [5.62, 1.5, 5.04], [7.48, 8.3, 9.41], [1.39, 7.43, 9.7]]}}, "density": {"method": "The volume that VASP's r²SCAN+rVV10 gave after the learned potential's quench.", "known_error": "It was 4% from the measured density (root mean square) in 45 oxide glasses and dense films.", "g_per_cm3": 2.89}, "thermal_conductivity": {"method": "Calculated by the harmonic theory of Allen and Feldman, in r²SCAN+rVV10 without spin, by our plane-wave PAW DFT code. That relaxed the cell's atoms again at its volume, to 0.003 eV/Å, and found its force constants by perturbation theory, at 500 eV and Γ. They were interpolated to 4×4×4 wavevectors, with the long-ranged forces of the Born charges. A mode's diffusivity sums its couplings to the others by the heat flux, and we gave that sum's delta function a Gaussian's standard deviation of 1.4 meV, which is four spacings of the lower half of the modes. The modes have Bose–Einstein statistics, and the structure is frozen at every temperature. Anharmonicity, the long free paths of sound waves, any electrons' heat and a film's interfaces are left out.", "known_error": "It usually reads low, and it failed its check on films. For about 55 bulk oxide glasses at room temperature, it gave a median 0.8 of the measured value, and 0.65 to 1.1 for eight in ten. About a quarter of those were measured as diffusivities, which we multiplied by our own heat capacities. For 19 oxide and nitride films the median was 0.8 too, but that range was 0.5 to 1.6, and it predicted the changes between one laboratory's films no better than assuming none. In–Zn and In–Ga–Zn oxides read 0.45 to 0.75, and no oxide of Hf or Zr could be checked. Other temperatures are nearly unchecked, and the cold values can be much lower still, as Si₃N₄'s was at 100 K.", "at_300_k_w_per_m_k": 0.707, "along_x_y_and_z_at_300_k_w_per_m_k": [0.748, 0.659, 0.714], "by_temperature_w_per_m_k": {"100 K": 0.401, "150 K": 0.523, "200 K": 0.605, "250 K": 0.663, "300 K": 0.707, "400 K": 0.769, "500 K": 0.81, "600 K": 0.837}}, "dielectric_response": {"method": "Perturbation theory in r²SCAN+rVV10 by our DFT code, on a shifted 2×2×2 mesh, with the ions' part from the harmonic modes at Γ. One soft mode can dominate that part in a cell.", "known_error": "These weren't themselves checked against measurements. In 356 oxide cells both constants were a median 2% above those of a method in VASP, whose static constant erred by about 25% against measured oxides. That one was 1.6 to 1.8 times too high for five of nine films with much La or Zr, and only 0.4 to 0.6 of the four highest measured constants, those of Nb₂O₅, SrTa₂O₆, LaLuO₃ and a bismuth borate.", "electronic_dielectric_constant": 2.66, "static_dielectric_constant": 6.57, "mean_born_charges_e": {"B": 2.41, "O": -1.82, "Si": 3.44, "Zr": 4.47}}, "run_times": ["r²SCAN+rVV10 relaxation, perturbation theory with a field and Allen–Feldman sums in our DFT code (103 atoms): 324 s on 16 vCPUs (AMD EPYC)."]}